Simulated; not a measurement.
{"series": "Si3H8* → SiH3SiH2SiH2* + H* on IrSi(011)", "what_changes": "the layer that covers the face", "about": "These values are gathered from the members' own records, and the series may have further members that aren't given here. A pair of members is compared in the methods that have both. The methods disagree on it if two put it in opposite orders, each by more than any stated margin, and it's otherwise too close to tell if one is within that margin. Signs are counted likewise. A percentage is null where the mean size is within the margin. Agreement between methods doesn't show that they're right.", "quantities": [{"quantity": "the top above the free molecule, in eV", "methods_and_checks": ["Plane-wave PAW DFT. rev-vdW-DF2 made the structures and vibrations, from starts that learned potentials proposed, and r²SCAN+rVV10, optB88-vdW and RPBE are single points on those structures. optB88-vdW is close kin to rev-vdW-DF2, so their agreement shows little. RPBE has no dispersion, so it binds large fragments too weakly, to the slab and to each other. A star marks what is adsorbed. Energies are electronic, with no zero-point energy unless they say so. PET-MAD ran with D3 dispersion. A covered cell keeps its whole layer, and no barrier to getting through that is counted. Against 15 barriers of small molecules on Ru, Rh, Ir and NiAl, derived from measurements (three are those of functionals that match molecular beams, one of them RPBE), the mean absolute error was 0.41 eV (46% of the mean size) in rev-vdW-DF2, 0.50 (55%) in r²SCAN+rVV10, 0.35 (39%) in optB88-vdW and 0.16 (18%) in RPBE. On average rev-vdW-DF2 put the 7 from the gas 0.56 eV (77%) too low, the 5 splittings on the surface 0.29 eV (31%) too low and the 3 recombinations 0.28 eV (22%) too high. In rev-vdW-DF2, 29 differences between them of over 0.2 eV (0.87 on average) were 58% off, and 86% had the right sign. So rev-vdW-DF2 missed our pass mark (0.2 eV and 25%, with differences under 50% off and 85% right in sign). RPBE met it. Trends between faces are barely tested. No measured case had a halogen, a precursor or a large ligand, or was on Mo or a silicide. That check is of clean faces. Among spectators only two values were checked, water's binding among O on Ru and CO's barrier to burning among O on Rh (with 0.44 of a layer, against the measured 0.5), and the mean absolute error was 0.18 eV (20% of the mean size) in rev-vdW-DF2, 0.33 (37%) in r²SCAN+rVV10, 0.18 (21%) in optB88-vdW and 0.27 (30%) in RPBE. These are too few for a pass."], "members": [{"member": "none", "note": "In DFT a rough band between a minimum of the reactants and one of the products showed no saddle above both, so the top is the highest minimum on it.", "rev-vdW-DF2": -0.6, "r²SCAN+rVV10": -0.74, "optB88-vdW": -0.6, "RPBE": 0.4}, {"member": "CH2CHCH2*, 4 in the cell, or 2.5 a nm²", "note": "The saddle's mode hardly changes the reacting Si–H distance, so it's mainly another motion, such as a turn, a slide or an approach to the slab. Its own record lists doubts. ", "rev-vdW-DF2": 0.09, "r²SCAN+rVV10": 0.21, "optB88-vdW": -0.11, "RPBE": 1.18}, {"member": "PF3*, 7 in the cell, or 4.4 a nm²", "note": "Its own record lists doubts.", "rev-vdW-DF2": 0.58, "r²SCAN+rVV10": 0.34, "optB88-vdW": 0.53, "RPBE": 2.17}, {"member": "F*, 8 in the cell, or 5.1 a nm²", "note": "Its own record lists doubts.", "rev-vdW-DF2": -0.75, "r²SCAN+rVV10": -0.87, "optB88-vdW": -0.81, "RPBE": 0.44}, {"member": "Si*, 12 in the cell, or 7.6 a nm²", "note": "Its own record lists doubts.", "rev-vdW-DF2": -0.15, "r²SCAN+rVV10": -0.21, "optB88-vdW": -0.17, "RPBE": 0.77}, {"member": "Cl*, 14 in the cell, or 8.9 a nm²", "note": "The reactants are still whole on both sides of this saddle, so it only changes how they're bound. Its own record lists doubts.", "rev-vdW-DF2": -0.08, "r²SCAN+rVV10": -0.08, "optB88-vdW": -0.17, "RPBE": 1.41}], "agreement": {"margin": 0.05, "all methods but RPBE": {"on_each_member's_sign": {"agree": 5, "disagree": 1}, "on_each_pair's_order": {"agree": 14, "disagree": 0, "too_close_to_tell": 1}}, "all methods": {"on_each_member's_sign": {"agree": 1, "disagree": 5}, "on_each_pair's_order": {"agree": 12, "disagree": 1, "too_close_to_tell": 2}}, "r²SCAN+rVV10 against rev-vdW-DF2": {"on_each_member's_sign": {"agree": 6, "disagree": 0}, "on_each_pair's_order": {"agree": 15, "disagree": 0}, "mean_difference": -0.0733, "mean_absolute_difference_as_percent_of_the_mean_size": 30.2, "mean_absolute_difference_in_changes_between_members_as_percent_of_their_mean_size": 25.9}, "optB88-vdW against rev-vdW-DF2": {"on_each_member's_sign": {"agree": 5, "disagree": 1}, "on_each_pair's_order": {"agree": 14, "disagree": 0, "too_close_to_tell": 1}, "mean_difference": -0.07, "mean_absolute_difference_as_percent_of_the_mean_size": 18.7, "mean_absolute_difference_in_changes_between_members_as_percent_of_their_mean_size": 13.9}, "RPBE against rev-vdW-DF2": {"on_each_member's_sign": {"agree": 2, "disagree": 4}, "on_each_pair's_order": {"agree": 13, "disagree": 1, "too_close_to_tell": 1}, "mean_difference": 1.21, "mean_absolute_difference_as_percent_of_the_mean_size": 323.6, "mean_absolute_difference_in_changes_between_members_as_percent_of_their_mean_size": 56.0}}}]}